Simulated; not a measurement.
{"formula": "MgMnCu4", "space_group": "F-43m", "property": "optical response and colour of a metal", "method": {"name": "r²SCAN", "program": "dft", "known_error": "In our tests on 21 metals, its reflectance near 633 nm missed the measured one by 4 percentage points in the median, but by 19 to 28 in copper, TiN and AuAl₂, and in an earlier test by 38 in VN."}, "notes": ["The spectrum is that of independent particles, without local fields or spin–orbit coupling. The free electrons' damping isn't calculated, but taken as 0.1 eV. The transitions between bands are smeared by 0.1 eV, and their lifetimes, which would smooth peaks and dips, are left out.", "A reflectance is a flat surface's at normal incidence, and the colour is that of its mirror reflection in daylight. They and ε are means over polarisations. The film is free-standing and has that mean ε, and the sunlight is AM1.5G. The sphere is far smaller than the wavelength, and a value for a range is a mean over photon energy.", "r²SCAN puts the filled d bands of Cu too high, so any transitions from them begin too low, in a true metal by some tenths of an eV. These are the figures of the magnetic order that is given, and can change much with that order. The plasma energy and colour can be far off if the moments are false.", "The lowest plasmon is taken as the first energy at which ε₁ rises through zero with an ε₂ under 2, or under 5 if that zero is sharp. The strongest peak of energy loss can lie far higher. Over 8 eV ε₁ often grazes zero, so the plasmon can be many eV wide, and another zero could have counted. Its energy hasn't been tested against measurement.", "The remaining notes are on the crystal's structure and ground state.", "r²SCAN can give a metal moments that are too large, or that the real one lacks, and can choose the wrong order."], "structure": {"cell": {"a": 6.869}, "sites": [["Mg", "4a", 0, 0, 0], ["Mn", "4c", 0.25, 0.25, 0.25], ["Cu", "16e", 0.6249, 0.6249, 0.6249]], "relaxed_in": "r²SCAN", "starting_structure": "a calculated one from the Alexandria database"}, "values": {"unscreened_plasma_energy_of_free_electrons_eV": 5.82, "lowest_plasmon_eV": 11.27, "interband_onset_eV": null, "reflectance_percent": {"450 nm": 63, "550 nm": 62, "633 nm": 71, "650 nm": 72}, "permittivity_at_633_nm": {"ε1": -12, "ε2": 11}, "interband_ε2": {"0.5 eV": 129, "0.75 eV": 64, "1 eV": 42, "1.25 eV": 20, "1.5 eV": 13, "2 eV": 11, "3 eV": 8.1, "5 eV": 5.0}, "plasmonic_quality_−ε1/ε2_at_633_nm": 1.1, "colour_CIELAB": {"L*": 84, "a*": 4, "b*": 1, "C*": 4}, "sunlight_absorbed_by_an_opaque_piece_percent": 24, "daylight_through_a_10_nm_film_percent": 31, "absorption_of_a_small_sphere_in_water_um2_per_um3": {"400 to 700 nm": 20, "700 to 1350 nm": 2.7}, "mean_interband_ε2_from_800_to_2500_nm": 46}, "ground_state": {"method": "r²SCAN", "program": "dft", "energy_above_hull_meV_per_atom": 26, "magnetic_order": "ferromagnetic"}, "notes_on_the_results": {"notes": ["With the transitions between bands, the lowest plasmon lies at 11.27 eV, where the mean ε₁ rises through zero and ε₂, with the free electrons' part, is 1.4.", "The mean ε₂ of the transitions between bands is already over 1 at 0.3 eV, the lowest energy that is looked at, so no onset is given. A clear window, in which it stays under 1 just above the plasmon, is looked for only where the plasmon lies under 5 eV.", "The absorption of a small sphere of it in water has no strong, clear peak between 0.5 and 5 eV, but rises to 100 μm² per μm³ by 5 eV. The sphere's plasmon needs ε₁ near −3.5 and a small ε₂."]}, "run_times": {"this_property": ["r²SCAN single point with independent-particle optics (6 atoms, 12×12×12 k-mesh, 85 bands, k·p interpolation between the k-points, spin-polarised): 2.0 min on 4 vCPUs (AMD EPYC)."]}}